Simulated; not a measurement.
{"formula": "Lu2Sn2O7", "space_group": "Fd-3m", "property": "point defect", "of": {"defect": "Mg on Lu's site"}, "method": {"name": "r²SCAN supercell at one k-point, searched from several starting structures in PBEsol, relaxed in VASP, given its energies by single points in our DFT code, corrected for its size, and set against HSE06's band edges", "program": "VASP 6.6.1 for the supercells' structures, with our DFT code for their energies, our DFT code for the band edges and the permittivity, and pydefect 0.10.1 for the correction", "known_error": "Twenty-four acceptors' levels were 0.26 eV from measured ones on average, and mostly too deep, and localised holes were up to 0.8 eV too deep; formation energies were 0.5 eV off for Schottky and Frenkel pairs, nearly all in halides, and a like calculation of neutral oxygen vacancies was 0.8 eV off. All those tests but the oxygen vacancies' had VASP's energies for the supercells, and not our DFT code's. The cells weren't relaxed again in our DFT code, which would usually change the energies only slightly. A capture's relaxation and emission peak are more sensitive to that."}, "notes": ["The remaining notes are on the crystal's structure and ground state.", "The gap in r²SCAN is typically 20 to 30% too narrow, by our tests."], "caution": "Some of these results are doubtful; see the notes after them.", "structure": {"origin_choice": 2, "cell": {"a": 10.3}, "sites": [["Lu", "16c", 0, 0, 0], ["Sn", "16d", 0.5, 0.5, 0.5], ["O", "8a", 0.125, 0.125, 0.125], ["O", "48f", 0.4098, 0.125, 0.125]], "relaxed_in": "r²SCAN", "starting_structure": "a calculated one from the Materials Project"}, "values": {"host_band_gap_eV": 4.42, "stable_charges": null, "transition_levels": [{"charges": "+2/+1", "above_valence_band_eV": null, "below_conduction_band_eV": null}, {"charges": "+1/0", "above_valence_band_eV": null, "below_conduction_band_eV": null}, {"charges": "0/-1", "above_valence_band_eV": null, "below_conduction_band_eV": null}], "formation_energy_with_fermi_level_at_valence_band_top_eV": {"+2": null, "+1": null, "0": 2.43, "-1": 3.2}, "formation_energy_with_fermi_level_in_mid_gap_eV": 0.99, "growth_for_these_energies": {"favours_the_defect": "most", "chemical_potentials_from_elements_at_0_K_eV": {"Mg": -4.88, "Lu": -8.1}, "in_equilibrium_with": ["O₂ gas at 1000 K and 1 bar", "solid SnO₂ from the Materials Project", "solid Mg₂SnO₄ from Alexandria"]}, "unpaired_electrons": {"+2": null, "+1": 0, "0": 1, "-1": 0}, "capture_of_a_carrier": {"charge_before": 0, "captures": "electron", "zero_phonon_line_eV": 3.65, "relaxation_energy_eV": 1.05, "mean_phonon_energy_meV": 51, "huang_rhys_factor": 20.6, "classical_barrier_to_nonradiative_capture_eV": 1.6, "emission_peak_if_radiative_eV": 2.59, "emission_width_at_300_K_eV": 0.63}}, "ground_state": {"method": "r²SCAN", "program": "our DFT code", "energy_above_hull_meV_per_atom": 0, "magnetic_order": "none"}, "notes_on_the_results": {"notes": ["Charges from +3 to −1 were calculated, in a supercell of 88 atoms whose images lie 10.3 Å apart. There, at one mean-value k-point, away from Γ, VASP relaxed 16 defect structures with PBEsol, and then, with r²SCAN, the best at each charge that the defect held. A relaxation stops, often at its first step in the second functional, once it is predicted to gain under 4 meV more in the first or 8 meV in the second, and that gain is counted. One that runs out of steps may have up to 50 meV left. The size correction (after Kumagai and Oba) uses a static permittivity of 21.", "Aligned by the mean electrostatic potential, HSE06's valence-band top lies 0.72 eV below r²SCAN's, and its conduction-band bottom 0.21 eV above r²SCAN's, whose gap is 3.49 eV with the supercell's settings. These values leave out spin–orbit coupling, which narrows the ground state's gap by 0.02 eV. Unless it is said below, a deep level stays put while those edges move, so its depth changes by that edge's shift.", "The formation energies and levels are from single points in our DFT code with r²SCAN, at the same k-point, on the structures that VASP relaxed: the perfect cell's and the defect's at charges of +3, +2, +1 and −1, and also as the trapped hole distorts it. The elements' energies are our DFT code's too, as the chemical potentials are. The structures, the spins, the orbitals that decide which states count and the relaxation that follows a capture are VASP's. So are r²SCAN's own gap and band edges above, and the energy by which the perfect crystal traps a carrier, which therefore compares only roughly with the energies here. Any other structure's energy is VASP's, plus the two codes' difference at the nearest of those charges.", "At the level (0/−1) the hole is localised on a single O (one with 1 Lu, 1 Mg and 2 Sn neighbours). Its energy is taken from the orbital that it empties, in the distorted cell with that orbital filled, since r²SCAN would spread it out, and moves with the valence-band top from r²SCAN to HSE06.", "At a charge of −1, it has 5 O at 2.14 to 2.40 Å, where Lu had 8 O at 2.23 to 2.45 Å (of which 3 O are now 2.71 to 2.99 Å away), and lies 0.4 Å off the site. At a charge of +2, with one unpaired electron and 69% of the atoms' spin on two O, it has 5 O at 1.99 to 2.25 Å, where Lu had 8 O at 2.23 to 2.45 Å (of which 3 O are now 2.56 to 2.77 Å away), and lies 0.6 Å off the site, and one O atom has moved 1.6 Å off its site, and two O have formed a bond of 1.40 Å. At a charge of 0 the defect has the localised hole. 69% of its orbital is on one O, with 6% on another O nearby. The first O's 2 bonds to Sn, of 2.04 Å, lengthen by 0.04 Å, its bond to Mg, of 2.22 Å, lengthens by 0.82 Å, and its bond to Lu, of 2.47 Å, lengthens by 0.09 Å. The O moves 0.36 Å relative to those neighbours.", "At a charge of 0 the defect can capture an electron from the conduction-band bottom, which frees 3.65 eV. The atoms then move, and give 1.05 eV to phonons, so the emission peaks at 2.59 eV. Of that relaxation, 0.36 eV is the correction for the cell's size, mostly for the ions' polarisation beyond it. The motion and its forces are only those within the cell. By the forces that set off that motion, the phonons' mean energy is 51 meV, and so the Huang–Rhys factor is 21. That makes the band 0.55 eV wide at half its height in the cold, and 0.63 eV at 300 K. The two states' parabolas cross 1.6 eV up, which is the classical barrier to capture without light. Any error in HSE06's gap passes into these energies. Stiff modes rule the phonons' mean energy, so the Huang–Rhys factor is a lower bound. In our tests in GaN, this method's emission peaks were 0.15 to 0.9 eV too low.", "The closed shell at a charge of +1 came out unstable beside a stable open one, from whose structure it wasn't started. So a lower form or spin of it may have been missed, and its energy and levels aren't settled. By this method a hole also traps itself in the perfect crystal, by 0.39 eV, so no more than the rest of its depth binds it to the defect.", "These numbers aren't settled, and are only for information. With the Fermi level at the valence-band top, the formation energy came out at 2.15 eV at a charge of +1.", "O₂ is taken as no richer than at 1000 K and 1 bar, and all else is at 0 K. With the Fermi level less than 1.22 eV below the conduction-band bottom its energy is below zero, so it would form until it had pushed the Fermi level back.", "Its structure at a charge of +1 isn't described here, and may differ by bonds that are broken or made. Only the nearest neighbours are listed, so longer bonds may be left out. HSE06 often makes so wide a gap too narrow, by a few tenths of an eV or, in the widest, by over 2 eV, so levels may lie further from one edge or both than is given, and one just inside the true gap may be missed. The edges' error also passes into the formation energies of charged states, and of those with a shallow or localised carrier.", "With two or more holes, this defect may have a lower structure than the search found, since two O atoms can then bond, and not every pair was tried. So the values that this is likeliest to change aren't given, and the others are for the structures that were found."]}, "run_times": {"this_property": ["Our DFT code, r²SCAN single point, 7 runs: from 11 s (22 atoms, 4×4×4 k-mesh) to 82 s (88 atoms, 1 k-point, spin-polarised, charged cell) on 4 vCPUs, summing to 4.5 min.", "Our DFT code, HSE06 single point (22 atoms, 3×3×3 k-mesh): 21 s on 16 vCPUs (AMD EPYC).", "Our DFT code, r²SCAN single point with band energies, 2 runs (22 atoms, 4×4×4 k-mesh): 11 s (bands at 4 k-points) and 13 s (bands at 14 k-points) on 4 vCPUs.", "Our DFT code, r²SCAN DFPT Γ-point phonons, permittivity and Born charges with their ground state (22 atoms, 4×4×4 k-mesh, further k-points of its own for the field's response): 65 s on 16 vCPUs (AMD EPYC).", "pydefect, finite-size charge corrections, 31 runs: 2 to 7 s each on 4 vCPUs, summing to 1.8 min.", "Its runs, timed or not, include those on the perfect crystal, and any on an element, but not those behind its hull of competing phases."]}}